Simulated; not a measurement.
{"formula": "Na3LiBi2O6", "space_group": "C2/m", "property": "refractive index and optical absorption", "method": {"name": "r²SCAN by independent particles, moved to HSE06's gap, without excitons, local fields, phonons or spin–orbit coupling", "program": "dft", "known_error": "We have no test on magnets, and in our tests on 54 other crystals with direct gaps over 1.2 eV, it missed the refractive index measured below the gap by 3% on average."}, "notes": ["The onsets share the error of HSE06's gap. We have no test on such magnets, and in our tests on 44 magnetic insulators of 3d metals HSE06 missed the measured gap by 0.7 eV on average.", "The remaining notes are on the crystal's structure and ground state.", "r²SCAN can choose the wrong magnetic order, or give one to a crystal that really has none."], "caution": "Some of these results are doubtful; see the notes after them.", "values": {"refractive_index_at_long_wavelengths": 2.76, "electronic_permittivity": 7.62, "refractive_index_at_589_nm": 1.75, "refractive_index_at_589_nm_by_polarisation": {"along a": 1.31, "along b": 1.89, "perpendicular to the ab plane": 1.98}, "birefringence_at_long_wavelengths": 1.006, "birefringence_at_589_nm": 0.665, "abbe_number": null, "onset_of_direct_absorption_at_1_per_μm_eV": 0.9, "onset_above_band_gap_eV": 0.04, "onset_of_direct_absorption_at_10_per_μm_eV": 0.92, "direct_absorption_at_589_nm_per_μm": 0.077, "efficiency_of_an_ideal_solar_cell_0.5_μm_thick_by_direct_absorption_percent": 18.6}, "structure": {"cell": {"a": 5.803, "b": 9.998, "c": 5.808, "beta": 109.22}, "sites": [["Na", "2a", 0, 0, 0], ["Na", "4g", 0, 0.3427, 0], ["Li", "2d", 0, 0.5, 0.5], ["Bi", "4h", 0, 0.1665, 0.5], ["O", "4i", 0.2339, 0, 0.7257], ["O", "8j", 0.2462, 0.3258, 0.7201]], "relaxed_in": "r²SCAN", "starting_structure": "a calculated one from the Alexandria database"}, "ground_state": {"method": "r²SCAN", "program": "dft", "energy_above_hull_meV_per_atom": 92, "magnetic_order": "antiferromagnetic"}, "notes_on_the_results": {"notes": ["Every transition is moved up by 0.67 eV, which makes the least direct gap 0.90 eV, as in HSE06. The band gap in HSE06 is 0.86 eV, and without phonons nothing is absorbed between the two.", "The transition across r²SCAN's least direct gap is weak: its Kane energy 2|p|²/m is 0.11 eV, as a mean over polarisations. No transition at that point up to 3.0 eV higher has a mean Kane energy of 1 eV. But absorption is strong just above that gap, so the transition across the least direct gap doesn't describe the edge.", "Some polarisation reaches 1 per μm at 0.90 eV, and at 0.98 eV all of them do, a spread of 0.08 eV. The first polarisation lies along b and the last at 36° from c, 90° apart.", "Up to 8 eV, the mean ε₂, smoothed by 0.1 eV, has peaks of 16 at 1.1 eV, 1.6 at 4.0 eV and 8.1 at 6.8 eV.", "Light of 589 nm lies above the direct gap, so the index there is the real part of a complex one, which we haven't tested and which can change fast with the wavelength. The mean index rises by 0.4647 from 656 to 486 nm, for an Abbe number of 1.6, which doesn't count, since the crystal absorbs at or near those wavelengths.", "Sunlight (AM1.5G) offers 52.2 mA/cm² above the band gap of 0.86 eV, of which a film 500 nm thick on a mirror, with no reflection at its front, absorbs 35.8. With only the radiative loss of a perfect absorber with that gap, a film's efficiency would be 18.6%. That is as uncertain as the absorption near the edge.", "The shift exceeds the gap that it corrects, so the strength of the absorption near the edge is uncertain. Where that absorption is strong, the index is uncertain too, even at long wavelengths. In a magnet one shift for all transitions is crude, and those within an ion's own shell, which colour many such crystals, are missing. If p, d or f levels of Bi form a band edge, spin–orbit coupling mixes them, which can brighten a weak or forbidden transition, though not one that parity forbids, and can shrink the spread between polarisations.", "The remaining notes are on the crystal's structure and ground state.", "In r²SCAN, a gap as narrow as this crystal's is often half the real one, or less.", "By the formula's charges, its Bi has a partly filled s shell, so in the real crystal those ions may split into two valences, and have no moments. In our tests the lowest forms of BaBiO₃, SrBiO₃ and BiO₂ had two Bi sites and no moments."]}, "run_times": {"this_property": ["HSE06 single point with band energies, 4 runs (24 atoms, 30 k-points, spin-polarised): from 59 s (bands at 9 k-points) to 2.2 min (bands at 10 k-points) on 16 vCPUs (Intel Xeon), summing to 5.8 min.", "r²SCAN single point with independent-particle optics (24 atoms, 320 k-points, 160-point k-mesh for the optics, 166 bands, k·p interpolation between the k-points, spin-polarised): 2.5 min on 16 vCPUs (Intel Xeon).", "r²SCAN single point with independent-particle optics (24 atoms, 320 k-points, 1 k-point for the optics, 28 empty bands, spin-polarised): 1.9 min on 16 vCPUs (Intel Xeon).", "Together these used 2.7 vCPU-hours."]}}